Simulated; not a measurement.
{"material": "amorphous In₁₁Se₈₉", "family": "infrared chalcogenide glasses", "design": {"base": "Se", "second": "In", "second_percent": 11, "third": null, "third_percent": 0, "fourth": null, "fourth_percent": 0}, "nominal_atomic_percent": {"In": 11.0, "Se": 89.0}, "method": "One cell of this glass. A learned potential (a NEP) made a melt of about 100 atoms at 1400 K. The DFT code then cooled it on r²SCAN+rVV10's own forces, from 1200 to 300 K at 14 K/ps under 0.3 GPa, at Γ, with large-core PAW datasets, a cutoff of 300 eV, a smearing of 0.15 eV, steps of 10 fs and a loose convergence of the electrons. It then relaxed the atoms and the volume at 0 K, with its usual datasets. One cell's values scatter about the glass's. The load was chosen to bring six trial glasses near their measured densities when a learned potential cooled them. So fast a quench leaves more disorder than a real glass has, and the composition may really crystallise or unmix. The DFT code calculated the cells in r²SCAN+rVV10 at Γ, without spin. A cell counts as relaxed if no force is over 0.15 eV/Å. A learned potential proposes how the ions follow a strain or a field, and directions in which it slides are pinned. That can leave one cell's modulus a fifth too high. The moduli are Voigt's averages, an upper bound. Neighbours are counted within 0.4 Å of the sum of their covalent radii but not across four-membered rings, and their means are over the atoms. The mean bond length averages each kind of bond's median. The formation energy is from the elements' crystals, in the same build and at the same cutoff but on their own k-meshes, with no correction. The electrons' responses are plain r²SCAN's. ε∞ and the Born charges are by perturbation theory, on a shifted 2×2×2 mesh. The spectrum is the DFT code's, of independent electrons on a 2×2×2 mesh, with the empty bands raised by HSE06's shift. Tauc's line is fitted where α is 100,000 to 400,000 per cm. The index is at 1550 nm, from that spectrum alone. The index leaves out the defects' absorption, below the Tauc gap or under 0.25 eV in r²SCAN. From that cut up to the foot of the range of Tauc's fit, or to 0.2 eV above the cut if that is higher, ε₂ is capped by a curve of Tauc's form, (1 − cut/E)², which is scaled to meet the spectrum there, so that ε₂ falls to zero with no step. That shape is a choice. The cut, and the share of ε₂ that the cap keeps, are the whole glass's. A nearly gapless cell's index can be a fifth from the others'. In plain r²SCAN this cell's gap is 1.24 eV at Γ, but 1.16 eV on the spectrum's mesh, so a gap at Γ overstates its band gap.", "check_against_measurements": "None of these values has been checked against measurements.", "atoms_in_the_cell": {"In": 10, "Se": 87}, "density_g_per_cm3": 4.498, "youngs_modulus_gpa": null, "mean_coordination": 2.33, "mean_bond_length_angstrom": 2.452, "formation_energy_ev_per_atom": -0.068, "static_dielectric_constant": 10.947, "refractive_index": 2.69, "tauc_gap_ev": null, "bulk_modulus_gpa": null, "shear_modulus_gpa": null, "electronic_dielectric_constant": 7.489, "hse06_gap_between_levels_at_gamma_ev": 1.796, "failures": [], "structure_relaxed_by_dft": {"cubic_cell_side_angstrom": 14.359, "positions_angstrom": {"In": [[1.868, 3.399, 13.709], [7.415, 5.228, 5.436], [10.567, 11.236, 11.173], [0.808, 11.58, 5.495], [6.034, 9.27, 2.691], [14.324, 1.148, 10.602], [2.667, 0.574, 7.496], [8.033, 12.338, 6.962], [2.891, 14.323, 11.806], [4.272, 11.447, 8.014]], "Se": [[5.223, 9.999, 11.763], [0.845, 1.064, 13.147], [9.482, 13.738, 13.957], [4.221, 7.9, 11.448], [4.56, 8.91, 7.827], [12.876, 1.638, 2.159], [3.697, 11.078, 13.147], [12.131, 13.767, 5.068], [14.0, 13.071, 3.774], [6.299, 3.791, 8.968], [10.249, 6.408, 10.666], [7.661, 7.02, 3.374], [11.993, 11.606, 0.659], [8.604, 3.412, 9.241], [12.397, 2.832, 10.408], [2.958, 8.246, 9.413], [13.2, 3.542, 3.59], [9.171, 4.427, 11.275], [11.63, 10.565, 2.652], [4.641, 6.012, 5.195], [11.361, 3.302, 5.061], [8.554, 10.412, 5.299], [5.369, 0.6, 7.199], [10.598, 1.583, 1.778], [10.335, 2.549, 13.982], [10.955, 4.762, 0.112], [14.11, 5.172, 12.94], [2.406, 0.321, 2.557], [13.585, 7.786, 9.517], [10.821, 6.965, 5.622], [10.25, 0.104, 9.189], [4.624, 0.962, 2.128], [7.149, 2.759, 4.67], [9.214, 0.279, 7.067], [2.571, 5.717, 2.095], [1.452, 3.625, 1.896], [2.426, 1.736, 9.8], [5.546, 12.784, 5.974], [6.237, 9.892, 5.242], [1.636, 6.618, 6.978], [7.384, 11.537, 9.341], [3.104, 4.853, 6.601], [1.43, 1.801, 5.626], [7.611, 14.1, 0.999], [5.482, 12.967, 9.715], [0.339, 9.517, 8.326], [4.675, 1.959, 14.354], [7.63, 5.248, 1.777], [1.197, 7.009, 12.404], [8.425, 12.863, 11.979], [13.817, 12.999, 10.108], [13.958, 2.095, 7.08], [10.569, 8.532, 2.046], [5.538, 7.376, 14.018], [4.092, 8.311, 1.293], [5.241, 0.374, 12.716], [1.835, 12.461, 7.781], [10.055, 4.982, 4.169], [13.898, 8.552, 11.73], [10.213, 10.069, 8.861], [14.046, 7.243, 1.729], [13.026, 14.276, 7.192], [11.366, 11.488, 7.325], [6.207, 6.159, 8.786], [8.522, 0.578, 10.711], [0.619, 9.555, 1.78], [8.08, 6.635, 7.462], [13.111, 9.99, 6.586], [12.147, 7.717, 0.519], [8.65, 8.128, 11.069], [12.43, 12.796, 12.033], [7.743, 10.58, 1.308], [4.508, 4.86, 3.138], [2.319, 12.472, 1.726], [2.089, 11.9, 11.611], [2.541, 9.858, 4.589], [8.935, 5.96, 14.351], [7.997, 12.491, 2.659], [3.756, 11.442, 3.32], [14.202, 10.606, 14.306], [5.004, 2.155, 5.356], [12.531, 6.046, 6.751], [3.658, 4.623, 12.28], [0.012, 6.574, 5.273], [13.851, 4.643, 10.569], [9.677, 9.382, 12.775], [5.31, 5.029, 13.95]]}}, "notes_on_the_results": {"why_null": "Values of tauc_gap_ev that aren't known to be sound are left out. Values of youngs_modulus_gpa, bulk_modulus_gpa and shear_modulus_gpa that aren't known to be sound are left out."}, "run_times": ["melt and quench on a learned NEP in LAMMPS, and an anneal on PET-MAD-S 1.6, of which only 4 hot melts are used here, 6 runs (97 to 104 atoms): 1,015 to 1,123 s each on 4 vCPUs (AMD EPYC).", "r²SCAN+rVV10 dynamics in the DFT code, for one of a quench's four stages, 16 runs (97 to 104 atoms): 1,885 to 5,793 s each on 16 vCPUs (AMD EPYC, Intel Xeon).", "r²SCAN+rVV10 relaxation, 4 runs (97 to 104 atoms): 163 to 659 s each on 8 vCPUs (AMD EPYC, Intel Xeon).", "r²SCAN+rVV10 elastic constants in the DFT code, with the ions' moves proposed by the learned potential PET-MAD-S 1.6, 3 runs (97 to 104 atoms): 253 to 409 s each on 16 vCPUs (AMD EPYC, Intel Xeon).", "r²SCAN optical spectrum and HSE06 levels in the DFT code, 4 runs (97 to 104 atoms): 118 to 320 s each on 16 vCPUs (AMD EPYC, Intel Xeon).", "elastic constants in the DFT code, with no result: 138 s on 16 vCPUs (AMD EPYC).", "r²SCAN response to a field in the DFT code, 4 runs (97 to 104 atoms): 650 to 1,196 s each on 16 vCPUs (Intel Xeon).", "r²SCAN+rVV10 force constants in the DFT code, along moves proposed by the learned potential PET-MAD-S 1.6, 3 runs (97 to 104 atoms): 95 to 265 s each on 16 vCPUs (AMD EPYC, Intel Xeon).", "r²SCAN+rVV10 force constants in the DFT code, with no result: 146 s on 16 vCPUs (AMD EPYC)."]}